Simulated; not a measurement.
{"formula": "Ti4InBi", "space_group": "Cmmm", "property": "magnetic ordering temperature, exchange couplings and magnons", "method": {"name": "r²SCAN linear response, with a classical Monte Carlo", "program": "The DFT code and UppASD 6.0.2"}, "notes": ["The spins are turned slightly, with all the electrons free to relax, and the energy is mapped on E = −Σ J e·e over pairs of unit vectors, so a positive J favours parallel spins.", "The model leaves out anisotropy, which can hold a collinear order against a small gain.", "The Curie–Weiss temperature is much rougher than an ordering temperature, and can have the wrong sign where couplings compete.", "A coupling's neighbours are the number of such pairs that an atom of its first site has, on average.", "An element's sites are numbered as they come in the structure.", "The values leave out spin–orbit coupling."], "caution": "Some of these results are doubtful; see the notes after them.", "structure": {"cell": {"a": 4.989, "b": 9.339, "c": 4.883}, "sites": [["Ti", "4i", 0, 0.3244, 0], ["Ti", "4j", 0, 0.1719, 0.5], ["In", "2a", 0, 0, 0], ["Bi", "2c", 0.5, 0, 0.5]], "relaxed_in": "r²SCAN", "starting_structure": "a calculated one from the Open Quantum Materials Database"}, "values": {"neel_temperature_K": null, "mean_field_temperature_K": null, "curie_weiss_temperature_K": 424, "model_keeps_the_order": false, "magnon_bandwidth_meV": null, "mean_spins_with_what_they_induce_μB": {"Ti1": 0.89, "Ti2": 0.93}, "chief_couplings": [{"pair": "Ti1–Ti2", "distance_Å": 2.83, "neighbours": 2, "spins": "parallel", "J_meV": 5.4}, {"pair": "Ti1–Ti2", "distance_Å": 3.49, "neighbours": 4, "spins": "opposed", "J_meV": -5.5}, {"pair": "Ti1–Ti2", "distance_Å": 4.77, "neighbours": 4, "spins": "parallel", "J_meV": 5.7}, {"pair": "Ti1–Ti2", "distance_Å": 5.73, "neighbours": 4, "spins": "parallel", "J_meV": 1.7}, {"pair": "Ti1–Ti1", "distance_Å": 2.85, "neighbours": 2, "spins": "opposed", "J_meV": 2.2}, {"pair": "Ti1–Ti1", "distance_Å": 3.28, "neighbours": 1, "spins": "opposed", "J_meV": 5.8}, {"pair": "Ti1–Ti1", "distance_Å": 4.88, "neighbours": 2, "spins": "parallel", "J_meV": 4.9}, {"pair": "Ti2–Ti2", "distance_Å": 2.89, "neighbours": 2, "spins": "opposed", "J_meV": -1.1}, {"pair": "Ti2–Ti2", "distance_Å": 3.21, "neighbours": 1, "spins": "opposed", "J_meV": 12.4}, {"pair": "Ti2–Ti2", "distance_Å": 4.88, "neighbours": 2, "spins": "parallel", "J_meV": 5.8}]}, "ground_state": {"method": "r²SCAN", "program": "dft", "energy_above_hull_meV_per_atom": 57, "magnetic_order": "antiferromagnetic", "kind_of_order_is_decided_in_this_method": false}, "notes_on_the_results": {"notes": ["The state that began with all its spins parallel has moments of quite other sizes, and lies 11 meV per spin above this order in r²SCAN, which is far more than in the model. So its spins don't follow the model, and none of these values can be relied on.", "In this calculation it is a metal.", "All of one atom's couplings add up to: Ti1 +47.5, Ti2 +47.7 meV. In such a sum each counts as positive where it favours this order. The model fades them out between 12 and 24 Å, and each sum is of the faded ones, though the chief couplings are given whole. Couplings that aren't listed change these sums markedly. In the model, parallel spins lie 31 meV per spin below this order, with the structure held.", "Cooled in UppASD, the model ends in another collinear order, 31 meV per spin below this order. That gain is 56.3% of the cooled state's energy. In that state the Ti1–Ti2 pairs at 3.49 Å that are opposed in this order have a mean cosine of +1.00, and the Ti1–Ti2 pairs at 7.74 Å that are opposed in this order have a mean cosine of +1.00.", "In a classical Monte Carlo (UppASD) the cooled state orders at 393 K, against 428 K in mean field. Since that state isn't the collinear order that was calculated, neither of its temperatures is given as a value. Couplings from small turns may not hold so far from the calculated order, so they suggest only that turning some spins would lower it. Moments this small change their size as they turn, which the model leaves out, so the temperatures may be wrong by a factor of two or more.", "The response is on a k-mesh of 864 points, with a smearing of 0.1 eV.", "A metal's distant couplings converge slowly. In our test on 142 metals of up to 16 atoms, by the force theorem, a k-mesh 1.5 times as fine, with the couplings faded out by 36 Å, changed the mean-field temperature by a median 1%. It changed those stiffnesses and magnon speeds that we would give as values by a median 3%, and one in ten by over 14%, and it reversed the order's stability against small turns in 9 of the metals.", "The remaining notes are on the crystal's structure and ground state.", "The magnetic order is undecided, since the lowest states are too close to rank with confidence. DFT often gives a metal weak moments that the real one lacks, so this one's may not be real."]}, "run_times": {"this_property": ["r²SCAN single point (6 atoms, 128 k-points, spin-polarised, light settings): 12 s on 4 vCPUs (AMD EPYC).", "r²SCAN single point with exchange couplings (6 atoms, 864 k-points, spin-polarised): 17 min on 16 vCPUs (Intel Xeon).", "UppASD, classical Heisenberg Monte Carlo temperature scan with the model's ground state (4 spins and 4,092 couplings per cell, supercells of some thousands of spins): 9.4 min on 4 vCPUs (AMD EPYC).", "Together these used 5.3 vCPU-hours."]}}